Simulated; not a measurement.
{"formula": "Mg2I3Br", "space_group": "C2/m", "property": "refractive index and optical absorption", "method": {"name": "r²SCAN+rVV10 by independent particles, moved to HSE06's gap, without excitons, local fields, phonons or spin–orbit coupling", "program": "dft", "known_error": "In our tests on 54 crystals with direct gaps over 1.2 eV, it missed the refractive index measured below the gap by 3% on average, while Abbe numbers were about a quarter too high, and absorption near the edge was often only half the measured."}, "notes": ["Local fields would lower the index and the absorption most for light polarised perpendicular to its layers. In our tests on four layered semiconductors, that index less the one within the layers was 0.2 to 0.6 too high, so a large birefringence may be half the real one, and a small one many times too small or of the wrong sign. If p, d or f levels of I form a band edge, spin–orbit coupling mixes them, which can brighten a weak or forbidden transition, though not one that parity forbids, and can shrink the spread between polarisations.", "The onsets rest on HSE06's gap, which is too narrow in such halides, and leave out excitons, which lower a real edge and so take back part of that error. In our tests on five, that gap lay from 1.5 eV under the measured edge of absorption to 0.3 above it.", "Coordinates of k are in the reciprocal axes of the conventional cell.", "The remaining notes are on the crystal's structure and ground state.", "The gap of a halide in r²SCAN+rVV10 is typically 25 to 35% too narrow, by our tests.", "With spin–orbit coupling a gap in r²SCAN+rVV10 is usually too narrow, so it needn't be nearer the real one than the gap without."], "caution": "Some of these results are doubtful; see the notes after them.", "structure": {"cell": {"a": 17.895, "b": 4.087, "c": 14.067, "beta": 129.88}, "sites": [["Mg", "4i", 0.2497, 0, 0.1271], ["Mg", "4i", 0.2506, 0, 0.6283], ["I", "4i", 0.1242, 0, 0.1892], ["I", "4i", 0.3729, 0, 0.5537], ["I", "4i", 0.3733, 0, 0.0638], ["Br", "4i", 0.1483, 0, 0.7089]], "relaxed_in": "r²SCAN+rVV10", "starting_structure": "a calculated one from the Alexandria database"}, "values": {"refractive_index_at_long_wavelengths": 1.99, "electronic_permittivity": 3.97, "refractive_index_at_589_nm": 2.05, "refractive_index_at_589_nm_by_polarisation": {"perpendicular to the bc plane": 2.02, "along c": 2.06, "along b": 2.06}, "birefringence_at_long_wavelengths": 0.034, "birefringence_at_589_nm": 0.039, "abbe_number": 26, "onset_of_direct_absorption_at_1_per_μm_eV": 4.96, "onset_above_band_gap_eV": 0.59, "onset_of_direct_absorption_at_10_per_μm_eV": 5.56, "direct_absorption_at_589_nm_per_μm": 0, "efficiency_of_an_ideal_solar_cell_0.5_μm_thick_by_direct_absorption_percent": 0.0}, "ground_state": {"method": "r²SCAN+rVV10", "program": "dft", "energy_above_hull_meV_per_atom": 12, "magnetic_order": "none"}, "notes_on_the_results": {"notes": ["Every transition is moved up by 0.41 eV, which makes the least direct gap 4.53 eV, as in HSE06. The band gap in HSE06 is 4.37 eV, and without phonons nothing is absorbed between the two.", "The transition across r²SCAN+rVV10's least direct gap, at the zone-boundary point k = (1, 0, −1), is forbidden or nearly so: its Kane energy 2|p|²/m is under 0.01 eV. The first transition at that point whose mean Kane energy is 1 eV or more lies 0.76 eV higher.", "Direct absorption that is under 1 per μm, but can still matter in a thick piece, begins at the least direct gap of 4.53 eV.", "Some polarisation reaches 1 per μm at 4.84 eV, and at 5.03 eV all of them do, a spread of 0.19 eV. The first polarisation lies along b and the last at 12° from c, 90° apart.", "Up to 12 eV, the mean ε₂, smoothed by 0.1 eV, has a peak of 8.5 at 7.5 eV.", "Spin–orbit coupling, which is left out, narrows the least direct gap by 0.26 eV, and may move the onsets by as much."]}, "run_times": {"this_property": ["HSE06 single point with band energies (12 atoms, 24 k-points, bands at 3 k-points): 32 s on 16 vCPUs (Intel Xeon).", "r²SCAN+rVV10 single point with independent-particle optics (12 atoms, 48 k-points, 147 bands, k·p interpolation between the k-points): 3.6 min on 4 vCPUs (Intel Xeon).", "r²SCAN+rVV10 single point with independent-particle optics (12 atoms, 48 k-points, 1 k-point for the optics, 33 empty bands): 70 s on 4 vCPUs (Intel Xeon).", "Together these used 27 vCPU-minutes."]}}